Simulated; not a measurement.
{"formula": "Ca6Ga2Sb", "space_group": "Immm", "property": "orbital make-up of the electronic states", "method": {"name": "r²SCAN, with Löwdin's projections of the states", "program": "our DFT code", "known_error": "In our tests on 61 crystals, our DFT code and VASP agreed within 0.05 eV on a centre and 1 point on a share nine times in ten, but another choice of orbitals often changes a share by 10 to 60% of itself, and typically moves a centre by 0.1 eV, or by 0.3 for an early metal's d and 0.7 for a metal's p."}, "notes": ["Our DFT code projects the states on free atoms' orbitals, made orthogonal by Löwdin's method, and our own script averages over energy, so counts and shares are approximate.", "A shell's centre is the mean energy of the middle 80% of its filled states, over all its element's atoms, and its marks are the means around their 10% and 90% points. Its count includes its share of the bonds, so a formally empty shell has one too.", "Energies are from the Fermi level, and states are counted down to −17 eV. A shell may have gaps between its marks, so its centre is a mean and needn't be a level. Weight in a distant band can pull a mark far out, and the centre too.", "Densities of states are of both spins, and are converged to about 5%, except beside narrow peaks and in dips. Those at the Fermi level are averaged over about 0.1 eV, so beside a steep edge they take in its tail.", "The rest of the states lies in shells that aren't named, such as most elements' outer s, or in no orbital, as between the atoms. Most metals' empty p shells aren't projected on, so their neighbours' counts and shares take in part of that weight.", "The empty d shell of Ca is projected on for the shares, and not for the counts.", "The d shell of Ca is wide enough to take in part of the neighbours' states, so its weight at the Fermi level can be too high.", "These states are calculated without spin–orbit coupling, which would split Sb 5p."], "caution": "The crystal's structure or ground state is in some doubt; see the notes after the results.", "values": {"filled_shells": {"Ga 4s": {"electrons_per_atom": 1.6, "centre_eV": -5.83, "lower_mark_eV": -7.3, "upper_mark_eV": -2.8}, "Ga 4p": {"electrons_per_atom": 3.4, "centre_eV": -1.3, "lower_mark_eV": -3.6, "upper_mark_eV": -0.3}, "Sb 5s": {"electrons_per_atom": 1.8, "centre_eV": -9.48, "lower_mark_eV": -9.6, "upper_mark_eV": -7.2}, "Sb 5p": {"electrons_per_atom": 4.7, "centre_eV": -2.62, "lower_mark_eV": -3.4, "upper_mark_eV": -1.3}}, "states_at_the_fermi_level_per_eV_per_atom": 0.46, "mean_states_per_eV_per_atom_in_ranges_from_the_fermi_level": {"−1.5 to 0 eV": 0.6, "−0.3 to 0 eV": 0.5, "0 to 0.3 eV": 0.53, "0 to 1.5 eV": 0.71}, "shares_at_the_fermi_level_percent": {"Ca 3d": 54, "Ga 4p": 26, "Sb 5p": 3, "Ga 4s": 1, "the rest": 15}, "states_at_the_fermi_level_per_eV_per_atom_of_its_element": {"Ca 3d": 0.37, "Ga 4s": 0.026, "Ga 4p": 0.53, "Sb 5s": 0.016, "Sb 5p": 0.14}}, "structure": {"cell": {"a": 9.828, "b": 10.179, "c": 11.12}, "sites": [["Ca", "8l", 0, 0.2965, 0.2406], ["Ca", "8m", 0.1884, 0, 0.1663], ["Ca", "8n", 0.2739, 0.3186, 0], ["Ga", "4g", 0, 0.1561, 0], ["Ga", "4i", 0, 0, 0.3863], ["Sb", "2b", 0, 0.5, 0.5], ["Sb", "2d", 0.5, 0, 0.5]], "relaxed_in": "r²SCAN", "starting_structure": "a calculated one from the Alexandria database"}, "ground_state": {"method": "r²SCAN", "program": "our DFT code", "energy_above_hull_meV_per_atom": 79, "magnetic_order": "ferromagnetic", "kind_of_order_is_decided_in_this_method": false}, "notes_on_the_results": {"notes": ["Within 1.5 eV of the Fermi level the density of states, per eV and atom and averaged over about 0.1 eV, is highest (1.08) at the upper end of that range. Within 1.5 eV of the Fermi level it is lowest (0.46) at the Fermi level.", "The remaining notes are on the crystal's structure and ground state.", "The magnetic order is undecided, since the lowest states are too close to rank with confidence. DFT often gives a metal weak moments that the real one lacks, so this one's may not be real."]}, "run_times": {"this_property": ["Our DFT code, r²SCAN single point with density of states, 2 runs (18 atoms, 5×5×5 k-mesh, 10×10×10 k-mesh for the density of states, spin-polarised): 3.0 to 6.4 min each on 16 vCPUs.", "Of these, the runs added for the analysis of the shells (methods run: r²SCAN) used 49 vCPU-minutes.", "Of these, the runs added for the analysis of the Fermi level (methods run: r²SCAN) used 1.7 vCPU-hours.", "A calculation may also rest on runs that weren't added for it."]}}